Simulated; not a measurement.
{"formula": "Eu2SeBr2", "space_group": "P-3m1", "property": "orbital make-up of the electronic states", "method": {"name": "r²SCAN+rVV10, with Löwdin's projections of the states", "program": "our DFT code", "known_error": "In our tests on 61 crystals, our DFT code and VASP agreed within 0.05 eV on a centre and 1 point on a share nine times in ten, but another choice of orbitals often changes a share by 10 to 60% of itself, and typically moves a centre by 0.1 eV, or by 0.3 for an early metal's d and 0.7 for a metal's p."}, "notes": ["Our DFT code projects the states on free atoms' orbitals, made orthogonal by Löwdin's method, and our own script averages over energy, so counts and shares are approximate.", "A shell's centre is the mean energy of the middle 80% of its filled states, over all its element's atoms, and its marks are the means around their 10% and 90% points. Its count includes its share of the bonds, so a formally empty shell has one too.", "Energies are from the valence-band top, and states are counted down to −12 eV, or −17 for Eu 5d, Se 4p and Br 4p. A shell may have gaps between its marks, so its centre is a mean and needn't be a level. Weight in a distant band can pull a mark far out, and the centre too.", "The shares of the highest filled and the lowest empty state are means over any states that are degenerate with them. Those within 0.3 eV can differ, since a flatter band nearby can outweigh that state.", "The rest of the states lies in shells that aren't named, such as most elements' outer s, or in no orbital, as between the atoms. Most metals' empty p shells aren't projected on, so their neighbours' counts and shares take in part of that weight.", "The d shell of Eu is wide enough to take in part of the neighbours' states, so its weight in the filled states can be too high.", "These states are calculated without spin–orbit coupling, which would split Br 4p, Eu 4f and Se 4p.", "The remaining notes are on the crystal's structure and ground state.", "r²SCAN can make the volume of a compound of divalent Eu 5% too small.", "r²SCAN puts europium's filled 4f states too high, so the real gap may be much wider than r²SCAN's.", "r²SCAN+rVV10 can choose the wrong magnetic order, or give one to a crystal that really has none."], "caution": "The crystal's structure or ground state is in some doubt; see the notes after the results.", "structure": {"cell": {"a": 4.375, "c": 9.696}, "sites": [["Eu", "2d", "1/3", "2/3", 0.1802], ["Se", "1a", 0, 0, 0], ["Br", "2d", "1/3", "2/3", 0.6536]], "relaxed_in": "r²SCAN+rVV10", "starting_structure": "a calculated one, made by putting other elements into a structure from the Materials Project or the Crystallography Open Database and relaxing it with the learned potential PET-OMat"}, "values": {"filled_shells": {"Eu 5d": {"electrons_per_atom": 1.3, "centre_eV": null, "lower_mark_eV": null, "upper_mark_eV": -2.7}, "Eu 4f": {"electrons_per_atom": 6.9, "centre_eV": -0.23, "lower_mark_eV": -0.3, "upper_mark_eV": -0.1}, "Se 4p": {"electrons_per_atom": 4.6, "centre_eV": -3.73, "lower_mark_eV": -4.8, "upper_mark_eV": -3.3}, "Br 4p": {"electrons_per_atom": 5.3, "centre_eV": -4.67, "lower_mark_eV": -5.4, "upper_mark_eV": -3.9}}, "shares_within_0.3_eV_of_the_valence_band_top_percent": {"Eu 4f": 99, "Eu 5d": 1}, "shares_within_0.3_eV_of_the_conduction_band_bottom_percent": {"Eu 5d": 74, "Eu 4f": 15, "Br 4p": 6, "Se 4p": 1, "the rest": 4}, "shares_of_the_highest_filled_state_percent": {"Eu 4f": 92, "Se 4p": 4, "Br 4p": 3, "Eu 5d": 1}, "shares_of_the_lowest_empty_state_percent": {"Eu 5d": 73, "Eu 4f": 17, "Br 4p": 5, "the rest": 4}, "other_spins_edge_below_the_valence_band_top_eV": 3.03, "other_spins_edge_above_the_conduction_band_bottom_eV": 0.5, "top_and_bottom_have_opposite_spins": false}, "ground_state": {"method": "r²SCAN+rVV10", "program": "our DFT code", "energy_above_hull_meV_per_atom": 44, "magnetic_order": "ferromagnetic", "kind_of_order_is_decided_in_this_method": false}, "notes_on_the_results": {"notes": ["Part of Eu 5d lies far down, among the s bands, which pull its lower mark down to −15.2 eV, and can pull its centre too, which comes out at −5.57 eV, so neither is given as a value.", "The remaining notes are on the crystal's structure and ground state.", "The crystal's relaxation moved far from the starting structure.", "The magnetic order is undecided, since the lowest states are too close to rank with confidence.", "The gap depends on the order: in r²SCAN+rVV10 and on the same k-points, another state, with opposed spins and no net moment, has a gap that is 0.07 eV wider."]}, "run_times": {"this_property": ["Our DFT code, r²SCAN+rVV10 single point with density of states (5 atoms, 192 k-points, 1,350-point k-mesh for the density of states, spin-polarised): 22 s on 16 vCPUs (Intel Xeon)."]}}